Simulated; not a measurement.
{"formula": "Sr2Ag2Au", "space_group": "C2/m", "property": "optical response and colour of a metal", "method": {"name": "r²SCAN", "program": "dft", "known_error": "In our tests on 21 metals, its reflectance near 633 nm missed the measured one by 4 percentage points in the median, but by 19 to 28 in copper, TiN and AuAl₂, and in an earlier test by 38 in VN."}, "notes": ["The spectrum is that of independent particles, without local fields or spin–orbit coupling. The free electrons' damping isn't calculated, but taken as 0.1 eV. The transitions between bands are smeared by 0.1 eV, and their lifetimes, which would smooth peaks and dips, are left out.", "A reflectance is a flat surface's at normal incidence, and the colour is that of its mirror reflection in daylight. They and ε are means over polarisations. The film is free-standing and has that mean ε, and the sunlight is AM1.5G. The sphere is far smaller than the wavelength, and a value for a range is a mean over photon energy. The dip is the lowest clear local minimum from 390 to 750 nm, and its place is only rough.", "r²SCAN puts the filled d bands of Ag and Au too high, so any transitions from them begin too low, in a true metal by some tenths of an eV.", "The lowest plasmon is taken as the first energy at which ε₁ rises through zero with an ε₂ under 2, or under 5 if that zero is sharp. The strongest peak of energy loss can lie far higher."], "structure": {"cell": {"a": 11.362, "b": 4.627, "c": 11.79, "beta": 116.23}, "sites": [["Sr", "4i", 0.0258, 0, 0.3458], ["Sr", "4i", 0.1962, 0, 0.1207], ["Ag", "4i", 0.3622, 0, 0.4419], ["Ag", "4i", 0.4817, 0, 0.1105], ["Au", "4i", 0.2774, 0, 0.6677]], "relaxed_in": "r²SCAN", "starting_structure": "a calculated one from the Alexandria database"}, "values": {"unscreened_plasma_energy_of_free_electrons_eV": 3.45, "least_unscreened_plasma_energy_over_polarisations_eV": 3.06, "polarisation_of_plasmon_and_onset": "in the direction in which the crystal conducts best", "lowest_plasmon_eV": 7.67, "interband_onset_eV": null, "reflectance_percent": {"450 nm": 55, "550 nm": 56, "633 nm": 55, "650 nm": 56}, "permittivity_at_633_nm": {"ε1": -5.0, "ε2": 11}, "dip_in_reflectance": {"wavelength_nm": 610, "reflectance_percent": 54}, "interband_ε2": {"0.5 eV": 61, "0.75 eV": 39, "1 eV": 28, "1.25 eV": 20, "1.5 eV": 14, "2 eV": 11, "3 eV": 5.2, "5 eV": 3.9}, "plasmonic_quality_−ε1/ε2_at_633_nm": 0.44, "colour_CIELAB": {"L*": 80, "a*": -2, "b*": 0, "C*": 2}, "sunlight_absorbed_by_an_opaque_piece_percent": 38, "daylight_through_a_10_nm_film_percent": 37, "width_of_hyperbolic_range_eV": 0.0, "absorption_of_a_small_sphere_in_water_um2_per_um3": {"400 to 700 nm": 32, "700 to 1350 nm": 7.7}, "mean_interband_ε2_from_800_to_2500_nm": 30}, "ground_state": {"method": "r²SCAN", "program": "dft", "energy_above_hull_meV_per_atom": 39, "magnetic_order": "none"}, "notes_on_the_results": {"notes": ["The free electrons' plasma energy is 3.45 eV (3.8 at 42° from c, 3.4 along b and 3.1 at 15° from a). The plasmon is given for light polarised in the direction in which the crystal conducts best. That polarisation's ε₁ first rises through zero at 4.18 eV, but with an ε₂ of 2.9 that is too damped to count as a plasmon. With such a loss a zero counts only if its width is under a fifth of its energy, and this one's width is more than that energy. The lowest zero that is sharp, or has little loss, is the plasmon at 7.67 eV.", "Up to 8 eV, the mean ε₂ of the transitions between bands has a local peak of 4.0 at 5.0 eV. For light polarised in the direction in which the crystal conducts best, the ε₂ of the transitions between bands is already over 1 at 0.3 eV, the lowest energy that is looked at, so no onset is given. A clear window, in which it stays under 1 just above the plasmon, is looked for only where the plasmon lies under 5 eV.", "At 633 nm, by axis, ε is −9.4 + 12i at 57° from a, −5.5 + 10i along b and 0.01 + 11i at 31° from c. Depending on the polarisation, the reflectance runs from 44 to 65%, a contrast of 21 points.", "Between 0.5 and 5 eV, a small sphere of it in water absorbs with its most prominent peak at 3.38 eV, where its cross-section for each volume is 101 μm² per μm³ and ε is −2.9 + 2.8i for the polarisation that absorbs most. The sphere's plasmon needs ε₁ near −3.5 and a small ε₂.", "From 4.99 eV to 5.70 eV, ε₁ is negative for one polarisation and positive for another, and that is the widest of several such stretches. But to count as hyperbolic it has to be larger in size than ε₂ in both, and no such range is 0.05 eV wide. Within that stretch it comes nearest at 5.17 eV, where ε is −0.60 + 3.9i at 56° from c and 0.57 + 3.8i at 30° from a."]}, "run_times": {"this_property": ["r²SCAN single point with independent-particle optics (10 atoms, 240 k-points, 120-point k-mesh for the optics, 174 bands, k·p interpolation between the k-points): 72 s on 16 vCPUs (AMD EPYC)."]}}